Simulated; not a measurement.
{"formula": "Pd4Pt5Zn2", "space_group": "C2/m", "property": "Bader charges", "method": {"name": "r²SCAN, with Bader's analysis of the density", "program": "our DFT code", "known_error": "In our tests on over 100 crystals, our DFT code's and VASP's mean charges of an element differed by 0.01 e in the median, and by about 0.3 e at most, in perchlorates, where our DFT code's match a calculation with all the electrons."}, "notes": ["Sites are numbered by element in the order of the structure's list, and are given only where an element's atoms differ by 0.05 e or more.", "A Bader charge is not an oxidation state: in a salt it's usually smaller, and in an alloy it also counts how the atoms share the space.", "Our own script averages the atoms' charges, and gives any maximum of the density on a bond between two like atoms of a non-metal or metalloid to those atoms.", "Electrons between the atoms, as in an electride, count as an atom's unless the density has a maximum there.", "The values leave out spin–orbit coupling."], "values": {"mean_charges_e": {"Pd": -0.02, "Pt": -0.24, "Zn": 0.64}, "charges_of_unlike_sites_e": {"Pd1": 0.02, "Pd2": -0.06, "Pt1": -0.42, "Pt2": -0.31, "Pt3": -0.09}, "mean_basin_volumes_Å3": {"Pd": 14.6, "Pt": 16.6, "Zn": 10.6}}, "structure": {"cell": {"a": 9.15, "b": 2.779, "c": 12.785, "beta": 91.39}, "sites": [["Pd", "4i", 0.0958, 0, 0.6428], ["Pd", "4i", 0.2683, 0, 0.9075], ["Pt", "2a", 0, 0, 0], ["Pt", "4i", 0.1707, 0, 0.2686], ["Pt", "4i", 0.3653, 0, 0.547], ["Zn", "4i", 0.452, 0, 0.1787]], "relaxed_in": "r²SCAN", "starting_structure": "a calculated one from the Alexandria database"}, "ground_state": {"method": "r²SCAN", "program": "our DFT code", "energy_above_hull_meV_per_atom": 42, "magnetic_order": "none"}, "run_times": {"this_property": ["Our DFT code, r²SCAN single point with Bader charges (11 atoms, 576 k-points): 20 s on 16 vCPUs (AMD EPYC)."]}}